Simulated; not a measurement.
{"formula": "CaY2Ga2", "space_group": "P4/mbm", "property": "plasma frequency and Fermi velocity", "method": {"name": "r²SCAN", "program": "The DFT code and BoltzTraP2 26.3.1", "known_error": "In our tests on 28 metals, its plasma frequencies missed the measured ones by 13% in the median and were mostly too high, most of all in the magnets Fe and FeSn, at 1.7 and 2.6 times the measured."}, "notes": ["BoltzTraP2 interpolated the bands from 539 irreducible k-points. The sums over the Fermi surface are at 300 K, without spin–orbit coupling. The plasma frequency is Drude's, unscreened. All electrons are taken to have one mean free path λ, which isn't calculated. Correlations that make electrons heavier are left out.", "These are the figures of the magnetic order that is given, and can change much with that order."], "caution": "The crystal's structure or ground state is in some doubt; see the notes after the results.", "structure": {"cell": {"a": 7.927, "c": 4.108}, "sites": [["Ca", "2a", 0, 0, 0], ["Y", "4h", 0.1741, 0.6741, 0.5], ["Ga", "4g", 0.3814, 0.8814, 0]], "relaxed_in": "r²SCAN", "starting_structure": "a calculated one from the Alexandria database"}, "values": {"plasma_frequency_eV": 2.52, "rms_fermi_velocity_1e5_m_per_s": 3.28, "resistivity_times_mean_free_path_1e-16_ohm_m2": 26.7, "lowest_plasma_frequency_eV": 1.63, "highest_plasma_frequency_eV": 3.7, "resistivity_times_mean_free_path_along_best_axis_1e-16_ohm_m2": 13.3, "resistivity_times_mean_free_path_along_worst_axis_1e-16_ohm_m2": 53.9, "spin_polarisation_of_current_percent": 13}, "ground_state": {"method": "r²SCAN", "program": "dft", "energy_above_hull_meV_per_atom": 53, "magnetic_order": "ferromagnetic", "kind_of_order_is_decided_in_this_method": false}, "notes_on_the_results": {"notes": ["The plasma frequency is 1.63 eV in the ab plane and 3.70 along c, with a root mean square of 2.52.", "The resistivity times λ is 53.9 × 10⁻¹⁶ Ω m² in the ab plane and 13.3 along c, with a harmonic mean of 26.7.", "The mean plasma frequency is 1.89 eV for the majority spin and 1.66 eV for the minority spin, which add in squares. In these sums the two spins have 0.31 and 0.27 states per eV and atom, with root-mean-square velocities of 3.37 and 3.18 × 10⁵ m/s. With one relaxation time, the current's spin polarisation is 13%, in favour of the majority spin.", "The remaining notes are on the crystal's structure and ground state.", "DFT often gives a metal weak moments that the real one lacks, so this one's may not be real."]}, "run_times": {"this_property": ["r²SCAN single point with band energies, 7 runs (10 atoms, 350 k-points, spin-polarised): from 15 s (bands at 42 k-points) to 29 s (bands at 320 k-points) on 16 vCPUs (AMD EPYC), summing to 2.6 min.", "BoltzTraP2, band interpolation and Boltzmann transport, 4 runs (10 atoms): from 6 s (16 bands, 42 irreducible k-points) to 8 s (17 bands, 539 irreducible k-points) on 4 vCPUs (AMD EPYC), summing to 26 s.", "Together these used 43 vCPU-minutes."]}}